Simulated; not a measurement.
{"formula": "CeCdAsN", "space_group": "P4/nmm", "property": "orbital make-up of the electronic states", "method": {"name": "r²SCAN, with Löwdin's projections of the states", "program": "our DFT code", "known_error": "In our tests on 61 crystals, our DFT code and VASP agreed within 0.05 eV on a centre and 1 point on a share nine times in ten, but another choice of orbitals often changes a share by 10 to 60% of itself, and typically moves a centre by 0.1 eV, or by 0.3 for an early metal's d and 0.7 for a metal's p."}, "notes": ["Our DFT code projects the states on free atoms' orbitals, made orthogonal by Löwdin's method, and our own script averages over energy, so counts and shares are approximate.", "A shell's centre is the mean energy of the middle 80% of its filled states, over all its element's atoms, and its marks are the means around their 10% and 90% points. Its count includes its share of the bonds, so a formally empty shell has one too.", "What a shell has below the lowest energy that is counted, as in the 2s bands of N, O and F, is left out, so its count can be short.", "In our tests against measurement (in arXiv:1505.05245 and arXiv:2007.11150), r²SCAN put the d states of Zn and Cd 1.6 to 3.2 eV too high.", "Energies are from the valence-band top, and states are counted down to −12 eV, or −17 for Cd 4d and As 4s. A shell may have gaps between its marks, so its centre is a mean and needn't be a level. Weight in a distant band can pull a mark far out, and the centre too.", "The shares of the highest filled and the lowest empty state are means over any states that are degenerate with them. Those within 0.3 eV can differ, since a flatter band nearby can outweigh that state.", "The rest of the states lies in shells that aren't named, such as most elements' outer s, or in no orbital, as between the atoms. Most metals' empty p shells aren't projected on, so their neighbours' counts and shares take in part of that weight.", "The d shell of Ce is wide enough to take in part of the neighbours' states, so its weight in the filled states can be too high.", "These states are calculated without spin–orbit coupling, which would split Ce 4f."], "caution": "The crystal's structure or ground state is in some doubt; see the notes after the results.", "structure": {"origin_choice": 2, "cell": {"a": 4.122, "c": 9.219}, "sites": [["Ce", "2c", 0.25, 0.25, 0.3853], ["Cd", "2a", 0.75, 0.25, 0], ["As", "2c", 0.25, 0.25, 0.8017], ["N", "2b", 0.75, 0.25, 0.5]], "relaxed_in": "r²SCAN", "starting_structure": "a calculated one, made by putting other elements into a structure from the Materials Project or the Crystallography Open Database and relaxing it with the learned potential PET-OMat"}, "values": {"filled_shells": {"Ce 5d": {"electrons_per_atom": 1.7, "centre_eV": -3.24, "lower_mark_eV": -7.1, "upper_mark_eV": -1.9}, "Ce 4f": {"electrons_per_atom": 1.0, "centre_eV": -1.81, "lower_mark_eV": -3.1, "upper_mark_eV": -0.8}, "Cd 4d": {"electrons_per_atom": 10.0, "centre_eV": -9.39, "lower_mark_eV": -10.3, "upper_mark_eV": -8.9}, "As 4s": {"electrons_per_atom": 1.8, "centre_eV": -10.75, "lower_mark_eV": -11.8, "upper_mark_eV": -6.2}, "As 4p": {"electrons_per_atom": 4.2, "centre_eV": -2.55, "lower_mark_eV": -5.4, "upper_mark_eV": -0.9}, "N 2p": {"electrons_per_atom": 3.7, "centre_eV": -2.67, "lower_mark_eV": -3.6, "upper_mark_eV": -1.5}}, "shares_within_0.3_eV_of_the_valence_band_top_percent": {"As 4p": 61, "Ce 4f": 26, "N 2p": 6, "Cd 4d": 2, "Ce 5d": 2, "the rest": 3}, "shares_within_0.3_eV_of_the_conduction_band_bottom_percent": {"Ce 4f": 96, "Ce 5d": 1, "As 4p": 1, "the rest": 1}, "shares_of_the_highest_filled_state_percent": {"As 4p": 58, "Ce 4f": 30, "N 2p": 6, "Cd 4d": 2, "Ce 5d": 2, "the rest": 2}, "shares_of_the_lowest_empty_state_percent": {"Ce 4f": 91, "Ce 5d": 2, "As 4p": 1, "the rest": 5}}, "ground_state": {"method": "r²SCAN", "program": "our DFT code", "energy_above_hull_meV_per_atom": 0, "magnetic_order": "none"}, "notes_on_the_results": {"notes": ["The remaining notes are on the crystal's structure and ground state.", "In r²SCAN, a gap as narrow as this crystal's is often half the real one, or less."]}, "run_times": {"this_property": ["Our DFT code, r²SCAN single point with density of states (8 atoms, 196 k-points, 1,176-point k-mesh for the density of states): 6 s on 16 vCPUs (AMD EPYC)."]}}